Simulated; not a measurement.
{"formula": "La2SiO5", "space_group": "C2/c", "property": "surface energy and band edges", "of": {"face": "(1 0 -1)", "termination": "O, with O at 0.22 Å and La at 0.35 Å beneath it as cut"}, "method": {"name": "r²SCAN on a slab", "program": "dft"}, "notes": ["The cut breaks 13.0 La–O (2.39 to 2.50 Å) bonds per nm², for the two new faces together.", "The slab is bare and stoichiometric. A learned potential (PET-OMat) chose its cut and starting positions, from which r²SCAN relaxed it.", "The remaining notes are on the crystal's structure and ground state.", "The gap in r²SCAN is typically 20 to 30% too narrow, by our tests."], "caution": "Some of these results are doubtful; see the notes after them.", "values": {"surface_energy_J_per_m2": null, "ionisation_energy_eV": null, "electron_affinity_eV": null}, "structure": {"cell": {"a": 14.846, "b": 7.052, "c": 11.072, "beta": 121.6}, "sites": [["La", "8f", 0.0369, 0.2495, 0.4628], ["La", "8f", 0.1461, 0.1235, 0.8313], ["Si", "8f", 0.1787, 0.4153, 0.3126], ["O", "8f", 0.0167, 0.0891, 0.8947], ["O", "8f", 0.0964, 0.5143, 0.1589], ["O", "8f", 0.118, 0.2203, 0.3124], ["O", "8f", 0.1913, 0.4448, 0.9386], ["O", "8f", 0.2067, 0.13, 0.6649]], "relaxed_in": "r²SCAN", "starting_structure": "a calculated one from the Alexandria database", "slab": {"atoms": 64, "thickness_A": 10.7, "surface_cell": {"a": 7.05, "b": 13.07, "gamma": 90.0}}}, "ground_state": {"method": "r²SCAN", "program": "dft", "energy_above_hull_meV_per_atom": 23, "magnetic_order": "none"}, "notes_on_the_results": {"notes": ["More than 3.5 Å below the face, neighbouring atoms move 0.5 Å against each other as the slab relaxes, so it may no longer be a piece of this crystal. So its figures are unreliable, and none is given as a value.", "The remaining notes are on the crystal's structure and ground state.", "The crystal lies 23 meV per atom above another structure of this formula, one from the Materials Project in space group P2_1/c."], "on_the_method": {"known_error": "None applies, since it gives no value."}}, "run_times": {"this_property": ["The learned potential PET-OMat, first guess at the structure, which DFT may not use (32 atoms): 14 s on 4 vCPUs (AMD EPYC).", "The learned potential PET-OMat, screening and relaxations of candidate slabs, 4 runs: from 2.5 min (at most 128 atoms, 1 face) to 11 min (at most 128 atoms, 13 faces) on 16 vCPUs, summing to 24 min.", "r²SCAN relaxation in a fixed cell, 7 runs (cell with vacuum): from 37 s (64 atoms, 6 k-points, 6 steps) to 3.1 min (96 atoms, 9 k-points, 9 steps) on 16 vCPUs (AMD EPYC), summing to 8.8 min.", "r²SCAN single point, 10 runs: from 12 s (32 atoms, 36 k-points) to 67 s (96 atoms, 9 k-points, cell with vacuum) on 16 vCPUs (AMD EPYC), summing to 4.9 min.", "r²SCAN single point, 3 runs: from 23 s (32 atoms, 3×3×3 k-mesh) to 43 s (64 atoms, 2 k-points, cell with vacuum) on 4 vCPUs (AMD EPYC), summing to 98 s.", "r²SCAN single point with band energies, 3 runs (96 atoms, cell with vacuum): from 90 s (6 k-points, bands at 14 k-points) to 2.5 min (9 k-points, bands at 15 k-points) on 16 vCPUs (AMD EPYC), summing to 6.2 min.", "r²SCAN single point with band energies, 2 runs (32 atoms, bands at 1 k-point): 19 s (12 k-points) and 21 s (18 k-points) on 4 vCPUs (AMD EPYC).", "HSE06 single point with band energies (32 atoms, 12 k-points, bands at 1 k-point): 27 s on 16 vCPUs (AMD EPYC).", "HSE06 single point, 3 runs (64 atoms, cell with vacuum): from 33 min (2 k-points) to 1.9 h (4 k-points) on 16 vCPUs (AMD EPYC), summing to 3.6 h.", "Together these used 70 vCPU-hours.", "These runs were for 4 cuts of its faces together."]}}